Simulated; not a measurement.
{"formula": "Au2PtIn", "space_group": "I-4m2", "property": "relaxed structure and formation energy", "method": {"name": "r²SCAN", "program": "our DFT code", "known_error": "On alloys and other crystals with few anions or none in our tests, it missed measured formation enthalpies by 0.05 eV per atom and volumes by 1.5% on average. Its competing phases and elements may have used any of our builds. Put on one zero, their energies agreed within 0.13 meV per atom in nine of ten, but about one magnetic run in fifty ended in another state."}, "notes": ["The values with spin–orbit coupling rest on a further run, with no atom moved. All the others leave it out. In our tests on six compounds, our DFT code and VASP differed by 0.01 eV per atom on average in the coupling's effect on the formation energy.", "The hull is built from a list of measured and predicted phases of these elements, in the same method. Most of those were relaxed by a learned potential and then loosely by DFT, which in a few left the potential's cell as it was.", "In our tests the cohesive energies of 22 transition metals missed by 0.4 eV per atom on average, and a compound carries its elements' errors in proportion.", "The states at the Fermi level are averaged over about 0.1 eV.", "A label such as Au1 counts that element's sites, in the structure's order.", "The formation energy is relative to fcc Au, fcc Pt and tetragonal In.", "Our list of phases has no other structure of this formula, so none was compared."], "structure": {"cell": {"a": 4.084, "c": 8.394}, "sites": [["Au", "2a", 0, 0, 0], ["Au", "2c", 0, 0.5, 0.25], ["Pt", "2b", 0, 0, 0.5], ["In", "2d", 0, 0.5, 0.75]], "relaxed_in": "r²SCAN", "before_relaxation": {"source": "a calculated one from the Alexandria database", "space_group": "Imm2", "cell": {"a": 3.984, "b": 4.221, "c": 8.586}, "sites": [["Au", "2a", 0, 0, 0], ["Au", "2b", 0, 0.5, 0.246], ["Pt", "2a", 0, 0, 0.4919], ["In", "2b", 0, 0.5, 0.7483]]}}, "values": {"formation_energy_eV_per_atom": -0.224, "energy_above_hull_meV_per_atom": 89, "cohesive_energy_eV_per_atom": 3.95, "band_gap_eV": 0.0, "states_at_fermi_level_per_eV_per_atom": 0.31, "unenhanced_sommerfeld_coefficient_mJ_per_K2_per_mol_of_atoms": 0.73, "density_g_per_cm3": 16.7, "volume_Å3_per_atom": 17.5, "magnetic_order": "none", "formation_energy_with_spin_orbit_eV_per_atom": -0.213, "band_gap_with_spin_orbit_eV": 0.0, "states_at_fermi_level_with_spin_orbit_per_eV_per_atom": 0.31, "dimensions_of_bonding": 3, "is_polar": false, "nearest_neighbours_Å": {"Au–In": 2.89, "Au–Pt": 2.89}, "neighbours": {"Au1": "4 Pt at 2.89 Å, 4 Au at 2.93 Å and 4 In at 2.93 Å [cuboctahedron]", "Au2": "4 In at 2.89 Å, 4 Au at 2.93 Å and 4 Pt at 2.93 Å [cuboctahedron]", "Pt": "8 Au (4 at 2.89 and 4 at 2.93 Å) and 4 In at 2.93 Å [cuboctahedron]", "In": "8 Au (4 at 2.89 and 4 at 2.93 Å) and 4 Pt at 2.93 Å [cuboctahedron]"}, "lowest_mixture_of_other_formulas": [{"formula": "PtIn", "space_group": "P6_3/mmc", "share_of_atoms": 0.5, "formation_energy_eV_per_atom": -0.626, "structure_is_from": "OQMD"}, {"formula": "Au", "share_of_atoms": 0.5}], "energy_above_that_mixture_meV_per_atom": 89}, "notes_on_the_results": {"notes": ["DFT reaches this structure both by itself and after a learned potential has taken the relaxation's first steps. No distortion of lower symmetry was looked for, except any that an order of spins or orbitals brings, so the crystal may be unstable against one.", "The crystal's relaxation began in space group Imm2 with 4 atoms in the primitive cell, and ended within 0.03 Å of the higher symmetry of space group I-4m2.", "No lower state came from starting with parallel spins."]}, "run_times": {"relaxation_and_ground_state": ["The learned potential PET-MAD, first guess at the structure, which DFT may not use (4 atoms): 16 s on 4 vCPUs (AMD EPYC).", "Our DFT code, r²SCAN single point, 5 runs (4 atoms): from 10 s (432 k-points, light settings) to 15 s (432 k-points, spin-polarised, light settings) on 4 vCPUs (Intel Xeon), summing to 63 s.", "Our DFT code, r²SCAN relaxation, 2 runs (4 atoms): 13 s (200 k-points, 4 steps) and 56 s (600 k-points, 12 steps) on 4 vCPUs (Intel Xeon).", "Our DFT code, r²SCAN relaxation (4 atoms, 3,072 k-points, 6 steps): 41 s on 16 vCPUs (Intel Xeon).", "Our DFT code, r²SCAN single point with band energies (4 atoms, 600 k-points, bands at 485 k-points): 33 s on 4 vCPUs (Intel Xeon).", "Our DFT code, r²SCAN single point with density of states (4 atoms, 2,000 k-points): 47 s on 4 vCPUs (Intel Xeon).", "Our DFT code, r²SCAN+SOC single point with density of states (4 atoms, 2,000 k-points): 48 s on 16 vCPUs (Intel Xeon).", "Together these used 39 vCPU-minutes."]}}